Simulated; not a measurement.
{"step": "H in the O vacancy → the vacancy + H on a nearby anion, in a cell of charge +1", "site": "a vacancy of O", "place": "0.4 Å into the amorphous Al₂O₃ from interface 2, amorphous InGaZn₄O₇ over amorphous Al₂O₃", "stack": "amorphous Al₂O₃ on amorphous InGaZn₄O₇", "series": ["the reactions of one O vacancy (at O109, a vacancy of O) in a stack of amorphous Al₂O₃ on amorphous InGaZn₄O₇, by the reagent", "the step H in the O vacancy → the vacancy + H on a nearby anion, in a cell of charge +1, at the O vacancy of amorphous Al₂O₃ in a stack of amorphous Al₂O₃ on amorphous InGaZn₄O₇, by its depth at interface 2, amorphous InGaZn₄O₇ over amorphous Al₂O₃"], "model": "The clean cell has 273 atoms and is 11.0 × 11.0 Å in the plane. It repeats 14 Å of amorphous InGaZn₄O₇ and 11 Å of amorphous Al₂O₃, with no vacuum. The periodic stack has 14 Å of amorphous InGaZn₄O₇ and 11 Å of amorphous Al₂O₃, with two abrupt interfaces and no hydrogen. Both glasses were melted and quenched together, with walls to keep their cations from mixing, on the learned potential NEP89, and then annealed on the learned potential PET-MAD, while a restraint kept the layers from polarising along the normal. This one was chosen from 10 that r²SCAN relaxed, by their energies, gaps, built-in fields and odd coordinations. r²SCAN aged it by keeping whichever of 490 local disturbances lowered it, and relaxed its atoms and its period at a fixed area. The disorder of so small a cell leaves a built-in field of about 0.6 V/nm in the amorphous Al₂O₃, in r²SCAN. It is one model of many possible local structures.", "method": "Plane-wave PAW DFT in our DFT code, with waves that fade out about a cutoff of 510 eV and end at 561, the one k-point (¼, ¼, ¼) and 0.01 eV of Gaussian smearing. A model of springs sketched routes for this step, with its possible partners and the sides from which they meet. A learned potential followed those, and proposed 4 routes. The meta-GGA r²SCAN took a single point at each one's top, and relaxed the ends of the lowest 2, with all atoms free in a fixed lattice. It ran a climbing-image nudged elastic band of five inner images on 1 of them. The screened hybrid HSE06 then relaxed that route's ends and band again. The values in the double range-separated hybrid HISS are single points on HSE06's structures. A charge's periodic images are removed by this study's own solution of Komsa and Pasquarello's model for layered dielectrics. A band edge is the bulk's in the same functional, lined up by the potential in its layer. Every functional's start, top and end were solved with a search for lower electronic states. This is one step at one site of one model, and another mechanism can be lower. The energies have no vibrations, tunnelling or temperature.", "known_errors": "Against 10 measured activation energies of H₂'s reaction with dangling bonds and of the H's loss, with zero-point terms, HSE06 was 0.35 eV off on average (16% of their size). That missed our marks, but beat predicting no change between like cases. The others' mean misses were: HISS 0.36 eV (17%), r²SCAN 0.39 eV (18%). At the Si and Ge of a channel, its barriers counted from H₂ in the gas were on average 0.33 eV too low (21%), and its energies to free an H atom 0.48 eV too high (18%). Some of the measured barriers count from H₂ dissolved in the oxide, which could move that first error by 0.1 eV (6%) either way. Those are all in Si, SiGe, SiC or SiO₂, and no other material's, passivant's or step's energy was checked. In 162 cases drawn at random, a wider search from another seed found a top over 0.1 eV lower in r²SCAN for 11, by up to 1.05 eV (65% of its barrier). In 124 cases, VASP's r²SCAN barrier on the same structures differed by 0.01 eV on average (0.9%).", "notes": ["The two paths differ in whether In20–Al189 changes, so some of the functionals' spread may come from that."], "conventions": "The reaction energy is the end's less the start's. Each is this route's own local minimum, with the reactants or the products side by side, and their lowest form can lie well under it. Atoms keep their numbers in the clean stack, but for added ones and the site's own H, which follow those, and z runs across the layers. Each near atom is given in one periodic image, so a bond may cross the cell's edge. An IAO charge is an atom's charge in our DFT code's intrinsic atomic orbitals. This thin cell's gap is wider than the bulk's, so it can hold a carrier on atoms that it would leave in a thick layer.", "bonds_in_HSE06": {"broken": ["In20–O120", "In20–O139", "Al189–H274"], "formed": ["Zn47–O139", "O120–H274"]}, "barrier_eV": {"HSE06": 1.29, "HISS": 1.41, "r²SCAN": 1.32}, "reverse_barrier_eV": {"HSE06": 0.75, "HISS": 0.79, "r²SCAN": 0.63}, "reaction_energy_eV": {"HSE06": 0.54, "HISS": 0.62, "r²SCAN": 0.69}, "agreement_of_the_functionals": {"spread_of_the_barrier": "0.12 eV, or 9% of HSE06's barrier", "all_give_the_reaction_energy_one_sign": true}, "paths": {"HSE06": {"distance_along_it_angstrom": [0.0, 0.5, 1.02, 1.55, 2.11, 2.58, 2.97], "uncorrected_energy_eV": [0.0, 0.04, 0.29, 0.73, 1.3, 0.66, 0.55], "lengths_angstrom": {"In20–O120": [2.36, 2.49, 2.85, 3.09, 3.0, 3.0, 3.15], "In20–O139": [2.25, 2.25, 2.45, 2.71, 2.8, 2.87, 2.95], "In20–H274": [1.97, 1.93, 1.85, 1.79, 1.87, 2.13, 2.22], "Zn47–O139": [2.43, 2.45, 2.24, 2.1, 2.06, 2.04, 2.03], "O120–H274": [2.57, 2.54, 2.43, 2.11, 1.45, 1.0, 0.98], "Al189–H274": [1.71, 1.72, 1.78, 1.99, 2.33, 2.57, 2.75]}}, "r²SCAN": {"distance_along_it_angstrom": [0.0, 0.53, 0.97, 1.58, 2.06, 2.51, 2.91], "uncorrected_energy_eV": [0.0, 0.06, 0.27, 0.85, 1.33, 0.8, 0.7], "lengths_angstrom": {"In20–O120": [2.36, 2.49, 2.82, 3.07, 2.99, 2.99, 3.14], "In20–O139": [2.29, 2.3, 2.41, 2.67, 2.74, 2.82, 2.91], "In20–Al189": [3.37, 3.35, 3.34, 3.33, 3.27, 3.15, 3.05], "In20–H274": [1.97, 1.92, 1.86, 1.8, 1.88, 2.11, 2.21], "Zn47–O139": [2.37, 2.37, 2.26, 2.11, 2.08, 2.06, 2.03], "O120–H274": [2.57, 2.52, 2.44, 2.02, 1.45, 1.02, 0.99], "Al189–H274": [1.71, 1.72, 1.77, 2.0, 2.3, 2.56, 2.76]}}}, "hydrogen's_vibrations_in_r²SCAN": {"moving_atoms_with_all_others_held": ["H274"], "harmonic_modes_per_cm": {"start": [736, 924, 1546], "top": ["1131i", 887, 1215], "end": [851, 920, 3026]}, "zero_point_energy_to_add_eV": {"barrier": {"H": -0.068, "D": -0.048}, "reverse_barrier": {"H": -0.167, "D": -0.118}, "reaction_energy": {"H": 0.099, "D": 0.07}}}, "rates": {"about": "Estimates as (kT/h) exp(−barrier/kT), with any zero-point term above, and with no entropy or tunnelling. They are for atoms that already lie as at that end, so the supply of a reactant isn't in them. A barrier under 0.15 eV has none, nor has a path with no top between its ends, or an end that is held or that lies over a dip. The isotope ratio is from the harmonic partition functions of the modes above. An error of 0.1 eV is a factor of 18 at 125 °C, and of 6 at 400 °C.", "forward at 125 °C": {"log10_per_second": {"HSE06": -2.5, "HISS": -4.1, "r²SCAN": -2.9}, "spread_in_decades": 1.6, "rate_over_that_with_D_for_every_moving_H": 1.9}, "forward at 400 °C": {"log10_per_second": {"HSE06": 4.0, "HISS": 3.1, "r²SCAN": 3.8}, "spread_in_decades": 0.9, "rate_over_that_with_D_for_every_moving_H": 1.6}, "reverse at 125 °C": {"log10_per_second": {"HSE06": 5.5, "HISS": 5.0, "r²SCAN": 7.1}, "spread_in_decades": 2.1, "rate_over_that_with_D_for_every_moving_H": 4.3}, "reverse at 400 °C": {"log10_per_second": {"HSE06": 8.8, "HISS": 8.5, "r²SCAN": 9.7}, "spread_in_decades": 1.2, "rate_over_that_with_D_for_every_moving_H": 2.5}}, "electrons_in_HSE06": {"gap of amorphous InGaZn₄O₇, eV": 2.47, "start": {"iao_charges": {"H274": -0.26, "Al189": 1.13, "Al169": 1.4, "In20": 1.19, "O120": -0.94}}, "top": {"iao_charges": {"H274": 0.07, "Al189": 1.16, "Al169": 1.39, "In20": 0.9, "O120": -0.95}, "localised orbitals over the valence edge of amorphous InGaZn₄O₇": [{"eV": 0.49, "spin": "both", "filling": 1.0, "largest_shares": {"O120": 0.26, "H274": 0.21, "In20": 0.12, "O139": 0.08}}]}, "end": {"iao_charges": {"H274": 0.31, "Al189": 1.07, "Al169": 1.38, "In20": 0.67, "O120": -0.85}, "localised orbitals over the valence edge of amorphous InGaZn₄O₇": [{"eV": 0.69, "spin": "both", "filling": 1.0, "largest_shares": {"In20": 0.27, "H274": 0.13, "Al189": 0.1, "O139": 0.08}}]}}, "ends_in_HSE06": {"start": [{"atom": "H274", "bonds_angstrom": {"Al189": 1.709, "In20": 1.968}, "bond_angles_degrees": [133.2]}, {"atom": "Al189", "bonds_angstrom": {"H274": 1.709, "O117": 1.738, "O205": 1.753, "O67": 1.767}, "bond_angles_degrees": [99.5, 105.7, 109.6, 111.2, 113.5, 116.4]}, {"atom": "Al169", "bonds_angstrom": {"O100": 1.707, "O129": 1.833, "O198": 1.842, "O266": 1.923}, "bond_angles_degrees": [81.5, 97.3, 101.4, 114.5, 124.6, 136.7]}, {"atom": "In20", "bonds_angstrom": {"H274": 1.968, "O226": 2.209, "O240": 2.215, "O135": 2.224, "O139": 2.254, "O120": 2.364}}, {"atom": "O120", "bonds_angstrom": {"Zn44": 1.988, "In21": 2.139, "In19": 2.194, "In20": 2.364}, "bond_angles_degrees": [96.9, 99.0, 104.1, 110.2, 122.2, 126.5]}], "end": [{"atom": "H274", "bonds_angstrom": {"O120": 0.983}}, {"atom": "Al189", "bonds_angstrom": {"O117": 1.732, "O205": 1.758, "O67": 1.767}, "bond_angles_degrees": [111.5, 113.2, 114.0]}, {"atom": "Al169", "bonds_angstrom": {"O100": 1.706, "O129": 1.839, "O198": 1.852, "O266": 1.922}, "bond_angles_degrees": [81.3, 98.1, 100.9, 113.8, 125.7, 135.8]}, {"atom": "In20", "bonds_angstrom": {"O240": 2.116, "O135": 2.14, "O226": 2.449}, "bond_angles_degrees": [77.4, 83.2, 104.1]}, {"atom": "O120", "bonds_angstrom": {"H274": 0.983, "Zn44": 2.042, "In21": 2.18, "In19": 2.343}, "bond_angles_degrees": [96.4, 97.2, 97.3, 104.0, 123.4, 131.4]}]}, "near_atoms_in_HSE06_angstrom": {"start": {"H274": [0.63, 0.26, -1.08], "O120": [-0.65, -0.49, 1.01], "In20": [-0.84, 1.39, -0.42], "Al189": [2.29, 0.15, -0.68], "Zn44": [0.18, -2.19, 0.41], "In21": [0.51, 0.39, 2.57], "O67": [2.52, 0.04, 1.07], "O139": [0.2, 2.13, 1.44], "O113": [-2.83, -0.58, -0.98], "In19": [-2.71, -1.25, 1.17], "O82": [-0.44, -2.95, -1.29], "O117": [2.83, 1.7, -1.24], "O205": [2.89, -1.25, -1.55], "O129": [-0.67, -1.07, -3.26], "O135": [-1.84, 1.45, -2.4], "O240": [0.13, 3.3, -0.94], "Al152": [-2.26, -0.21, -2.66], "O226": [-2.42, 2.76, 0.3], "O69": [-1.58, -3.1, 1.04], "O97": [-3.55, 0.44, 2.2], "In17": [-0.68, 4.01, 1.01], "Al169": [0.75, -0.33, -4.16], "O131": [-0.85, 0.61, 4.2], "O198": [2.38, 0.41, -3.72], "Zn47": [2.09, 3.27, 2.45]}, "top, those over 0.1 Å from the start": {"H274": [0.0, 0.0, 0.0], "O120": [-0.43, -0.73, 1.18], "In20": [-0.76, 1.52, -0.77], "Al189": [2.25, 0.15, -0.58], "Zn44": [0.25, -2.44, 0.51], "In21": [0.6, 0.4, 2.63], "O139": [0.43, 2.26, 1.65], "O117": [2.66, 1.68, -1.25], "O205": [2.76, -1.23, -1.54], "O135": [-1.95, 1.44, -2.53], "O240": [0.17, 3.4, -0.96], "O226": [-2.33, 2.74, 0.23], "O97": [-3.46, 0.43, 2.16]}, "end, those over 0.1 Å from the start": {"H274": [-0.29, -0.24, 0.48], "O120": [-0.46, -0.79, 1.28], "In20": [-0.56, 1.46, -0.92], "Al189": [2.19, 0.19, -0.61], "Zn44": [0.25, -2.55, 0.5], "In21": [0.66, 0.43, 2.69], "O139": [0.47, 2.27, 1.72], "O113": [-2.9, -0.7, -1.02], "O205": [2.74, -1.2, -1.54], "O135": [-1.97, 1.43, -2.53], "O240": [0.2, 3.43, -0.94], "O226": [-2.32, 2.73, 0.22]}}, "run_times": ["r²SCAN relaxation in our DFT code (273 atoms): 41 s on 16 vCPUs (AMD EPYC).", "r²SCAN single point with a search for lower states in our DFT code, 4 runs (273 atoms): 156 to 226 s each on 16 vCPUs (AMD EPYC).", "sketches of the reaction's routes from a model of springs: 5 s on 2 vCPUs (AMD EPYC).", "searches for saddles and their ends with a learned potential, and not DFT (273 atoms): 68 s on one shared H100.", "r²SCAN single point in our DFT code, 4 runs (273 atoms): 57 to 72 s each on 16 vCPUs (AMD EPYC).", "r²SCAN relaxation of a reaction's end in our DFT code, 4 runs (273 atoms): 112 to 195 s each on 16 vCPUs (AMD EPYC, Intel Xeon).", "r²SCAN elastic band in our DFT code (273 atoms): 836 s on 16 vCPUs (AMD EPYC).", "HSE06 relaxation in our DFT code (273 atoms): 400 s on 16 vCPUs (AMD EPYC).", "HSE06 single point with a search for lower states in our DFT code (273 atoms): 607 s on 32 vCPUs (AMD EPYC).", "HSE06 relaxation of a reaction's end in our DFT code (273 atoms): 17 s on one H100.", "HSE06 relaxation of a reaction's end in our DFT code (273 atoms): 20 s on one H200.", "HSE06 elastic band in our DFT code (273 atoms): 98 s on one H200.", "HSE06 single point with a search for lower states in our DFT code, 3 runs (273 atoms): 38 to 45 s each on one H200.", "HISS single point with a search for lower states in our DFT code, 2 runs (273 atoms): 58 to 76 s each on one H200.", "HISS single point with a search for lower states in our DFT code (273 atoms): 625 s on 32 vCPUs (AMD EPYC).", "HISS single point with a search for lower states in our DFT code (273 atoms): 55 s on one H100.", "r²SCAN displacements of hydrogen in our DFT code, 3 runs (273 atoms): 206 to 276 s each on 16 vCPUs (AMD EPYC, Intel Xeon)."]}